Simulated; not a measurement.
{"formula": "Mg2(O2)F5", "space_group": "Cmmm", "property": "refractive index and optical absorption", "method": {"name": "r²SCAN by independent particles, moved to HSE06's gap, without excitons, local fields, phonons or spin–orbit coupling", "program": "dft", "known_error": "We have no test on magnets, and in our tests on 54 other crystals with direct gaps over 1.2 eV, it missed the refractive index measured below the gap by 3% on average."}, "notes": ["The onsets share the error of HSE06's gap. We have no test on such magnets, and in our tests on 44 magnetic insulators of 3d metals HSE06 missed the measured gap by 0.7 eV on average.", "Coordinates of k are in the reciprocal axes of the conventional cell.", "The remaining notes are on the crystal's structure and ground state.", "r²SCAN can choose the wrong magnetic order, or give one to a crystal that really has none."], "caution": "Some of these results are doubtful; see the notes after them.", "values": {"refractive_index_at_long_wavelengths": 1.8, "electronic_permittivity": 3.24, "refractive_index_at_589_nm": 2.13, "refractive_index_at_589_nm_by_polarisation": {"along a": 2.36, "along b": 2.44, "along c": 1.44}, "birefringence_at_long_wavelengths": 0.587, "birefringence_at_589_nm": 1.0, "abbe_number": null, "onset_of_direct_absorption_at_1_per_μm_eV": 2.25, "onset_above_band_gap_eV": 0.03, "onset_of_direct_absorption_at_10_per_μm_eV": 2.46, "direct_absorption_at_589_nm_per_μm": 0, "efficiency_of_an_ideal_solar_cell_0.5_μm_thick_by_direct_absorption_percent": 17.1}, "structure": {"cell": {"a": 3.917, "b": 12.561, "c": 4.015}, "sites": [["Mg", "4i", 0, 0.1541, 0], ["O", "4j", 0, 0.4545, 0.5], ["F", "2a", 0, 0, 0], ["F", "4i", 0, 0.3164, 0], ["F", "4j", 0, 0.145, 0.5]], "relaxed_in": "r²SCAN", "starting_structure": "a calculated one from the Alexandria database"}, "ground_state": {"method": "r²SCAN", "program": "dft", "energy_above_hull_meV_per_atom": 50, "magnetic_order": "ferromagnetic", "kind_of_order_is_decided_in_this_method": false}, "notes_on_the_results": {"notes": ["Every transition is moved up by 1.23 eV, which makes the least direct gap 2.25 eV, as in HSE06. The band gap in HSE06 is 2.22 eV, and without phonons nothing is absorbed between the two.", "The transition across r²SCAN's least direct gap, at the zone-boundary point k = (0.5, 0.5, 0.5), is weak: its Kane energy 2|p|²/m is 0.04 eV, as a mean over polarisations (0.01 along a, 0.12 along b and 0.00 along c). No transition at that point up to 3.0 eV higher has a mean Kane energy of 1 eV.", "Some polarisation reaches 1 per μm at 2.25 eV, and at 2.43 eV all of them do, a spread of 0.18 eV. By axis, it is first reached at 2.41 eV along a, 2.25 eV along b and 2.43 eV along c.", "Up to 9 eV, the mean ε₂, smoothed by 0.1 eV, has peaks of 5.7 at 3.0 eV and 3.9 at 3.8 eV.", "The mean index rises by 0.1912 from 656 to 486 nm, for an Abbe number of 5.9, which doesn't count, since the crystal absorbs at or near those wavelengths.", "Sunlight (AM1.5G) offers 10.3 mA/cm² above the band gap of 2.22 eV, of which a film 500 nm thick on a mirror, with no reflection at its front, absorbs 9.7. With only the radiative loss of a perfect absorber with that gap, a film's efficiency would be 17.1%. That is as uncertain as the absorption near the edge.", "The shift exceeds the gap that it corrects, so the strength of the absorption near the edge is uncertain. Where that absorption is strong, the index is uncertain too, even at long wavelengths. In a magnet one shift for all transitions is crude, and those within an ion's own shell, which colour many such crystals, are missing. Local fields, which are strong in a molecule or a molecular ion, would lower the index most along its bonds, and can halve the birefringence.", "The remaining notes are on the crystal's structure and ground state.", "The crystal's relaxation began in space group C2/m with 9 atoms in the primitive cell, and ended within 0.03 Å of the higher symmetry of space group Cmmm.", "The magnetic order is undecided, since the lowest states are too close to rank with confidence.", "Where a spin is spread over several atoms, as here, the gap in r²SCAN was typically about half of HSE06's in our tests."]}, "run_times": {"this_property": ["HSE06 single point with band energies (9 atoms, 72 k-points, bands at 8 k-points, spin-polarised): 22 s on 16 vCPUs (AMD EPYC).", "r²SCAN single point with independent-particle optics (9 atoms, 400 k-points, 100-point k-mesh for the optics, 58 bands, k·p interpolation between the k-points, spin-polarised): 15 s on 16 vCPUs (AMD EPYC).", "r²SCAN single point with independent-particle optics (9 atoms, 400 k-points, 1 k-point for the optics, 12 empty bands, spin-polarised): 16 s on 16 vCPUs (AMD EPYC).", "Together these used 14 vCPU-minutes."]}}